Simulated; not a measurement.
{"formula": "Mg2Al", "space_group": "Cmcm", "property": "plasma frequency and Fermi velocity", "method": {"name": "r²SCAN", "program": "The DFT code and BoltzTraP2 26.3.1", "known_error": "In our tests on 28 metals, its plasma frequencies missed the measured ones by 13% in the median and were mostly too high, most of all in the magnets Fe and FeSn, at 1.7 and 2.6 times the measured."}, "notes": ["BoltzTraP2 interpolated the bands from 1990 irreducible k-points. The sums over the Fermi surface are at 300 K, without spin–orbit coupling. The plasma frequency is Drude's, unscreened. All electrons are taken to have one mean free path λ, which isn't calculated. Correlations that make electrons heavier are left out."], "structure": {"cell": {"a": 3.039, "b": 16.018, "c": 4.947}, "sites": [["Mg", "4c", 0, 0.1046, 0.25], ["Mg", "4c", 0, 0.7844, 0.25], ["Al", "4c", 0, 0.4486, 0.25]], "relaxed_in": "r²SCAN", "starting_structure": "a calculated one from the Open Quantum Materials Database"}, "values": {"plasma_frequency_eV": 7.71, "rms_fermi_velocity_1e5_m_per_s": 10.4, "resistivity_times_mean_free_path_1e-16_ohm_m2": 9.14, "lowest_plasma_frequency_eV": 7.33, "highest_plasma_frequency_eV": 8.05, "resistivity_times_mean_free_path_along_best_axis_1e-16_ohm_m2": 8.42, "resistivity_times_mean_free_path_along_worst_axis_1e-16_ohm_m2": 9.95}, "ground_state": {"method": "r²SCAN", "program": "dft", "energy_above_hull_meV_per_atom": 41, "magnetic_order": "none"}, "notes_on_the_results": {"notes": ["The plasma frequency is 8.05 eV along c, 7.74 along b and 7.33 along a, with a root mean square of 7.71. On their own k-mesh, these sums have 0.42 states per eV and atom at the Fermi level.", "The resistivity times λ is 8.42 × 10⁻¹⁶ Ω m² along c, 9.19 along b and 9.95 along a, with a harmonic mean of 9.14.", "The remaining notes are on the crystal's structure and ground state.", "Another structure of this formula, one built by analogy with a form of Mg₂In, in space group P-62m, lies 13 meV per atom below the crystal."]}, "run_times": {"this_property": ["r²SCAN single point with band energies (6 atoms, 360 k-points, bands at 128 k-points): 10 s on 4 vCPUs (Intel Xeon).", "r²SCAN single point with band energies, 6 runs (6 atoms, 360 k-points): from 4 s (bands at 307 k-points) to 21 s (bands at 1,990 k-points) on 16 vCPUs, summing to 53 s.", "BoltzTraP2, band interpolation and Boltzmann transport, 4 runs (6 atoms, 5 bands): from 9 s (128 irreducible k-points) to 28 s (1,990 irreducible k-points) on 4 vCPUs (AMD EPYC), summing to 60 s.", "Together these used 19 vCPU-minutes."]}}